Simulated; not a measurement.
{"formula": "Sc2Ga3Al", "space_group": "Fmmm", "property": "electric field gradients and quadrupole couplings", "method": {"name": "r²SCAN", "program": "dft", "known_error": "In our tests on 74 crystals, 83 quadrupole couplings of various elements lay typically 10% from the measured ones, and within 25% four times in five, though small ones can be far off."}, "notes": ["The gradients are for atoms at rest. Vzz is the tensor's principal value of largest size. A coupling is the size of eQVzz/h, for the isotope's tabulated quadrupole moment Q (Stone, IAEA, INDC(NDS)-0833, 2021). A site's number counts its element's sites in the structure's order."], "caution": "Some of these results are doubtful; see the notes after them.", "structure": {"cell": {"a": 6.531, "b": 8.642, "c": 14.953}, "sites": [["Sc", "8f", 0.25, 0.25, 0.25], ["Sc", "8g", 0.2476, 0, 0], ["Ga", "8i", 0, 0, 0.1663], ["Ga", "16m", 0, 0.2499, 0.4169], ["Al", "8i", 0, 0, 0.3335]], "relaxed_in": "r²SCAN", "starting_structure": "a calculated one from the Alexandria database"}, "values": {"sites": {"Sc1": {"Vzz_1e21_V_per_m2": -2.43, "asymmetry": 0.08, "isotope": "45Sc", "quadrupole_coupling_size_MHz": 13.0, "highest_NQR_line_MHz": 2.77}, "Sc2": {"Vzz_1e21_V_per_m2": -2.29, "asymmetry": 0.12, "isotope": "45Sc", "quadrupole_coupling_size_MHz": 12.2, "highest_NQR_line_MHz": 2.6}, "Ga1": {"Vzz_1e21_V_per_m2": 3.4, "asymmetry": 0.68, "isotope": "69Ga", "quadrupole_coupling_size_MHz": 14.0, "highest_NQR_line_MHz": 7.54}, "Ga2": {"Vzz_1e21_V_per_m2": 4.74, "asymmetry": 0.5, "isotope": "69Ga", "quadrupole_coupling_size_MHz": 19.6, "highest_NQR_line_MHz": 10.2}, "Al": {"Vzz_1e21_V_per_m2": 1.85, "asymmetry": 0.04, "Vzz_axis": "along a", "isotope": "27Al", "quadrupole_coupling_size_MHz": 6.57, "highest_NQR_line_MHz": 1.97}}}, "ground_state": {"method": "r²SCAN", "program": "dft", "energy_above_hull_meV_per_atom": 16, "magnetic_order": "none"}, "notes_on_the_results": {"notes": ["By Löwdin's projections, Al's p orbital along the axis of Vzz holds 0.74 electrons, and the two across it 0.78 each on average. These counts move charge from anions to cations, so they compare only between sites with like neighbours, and to about 0.03 electron. In our tests an imbalance of under 0.2 electron followed the gradient poorly.", "At Sc1, Sc2, Ga1 and Ga2, a coarser mesh of k-points may change the gradient by up to a quarter, or by 0.04 × 10²¹ V/m² where it is small."]}, "run_times": {"this_property": ["r²SCAN single point with electric field gradients, 2 runs (12 atoms): 10 s (504 k-points) and 16 s (1,024 k-points) on 16 vCPUs (AMD EPYC).", "r²SCAN single point (12 atoms, 504 k-points): 11 s on 16 vCPUs (AMD EPYC).", "Together these used 9.9 vCPU-minutes."]}}